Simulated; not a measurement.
{"formula": "Rb2BaCdP2", "space_group": "Pmc2_1", "property": "effective masses", "method": {"name": "r²SCAN+rVV10 without spin–orbit coupling or phonons, as the bare bands' conductivity masses, averaged over each edge's carriers at 300 K", "program": "The DFT code and BoltzTraP2 26.3.1"}, "notes": ["A carrier's mass is the harmonic mean over directions.", "The distance to the next band is the least at one k-point, among the states within 0.1 eV of the edge.", "Coordinates of k are in the reciprocal axes of the conventional cell."], "caution": "Some of these results are doubtful; see the notes after them.", "structure": {"cell": {"a": 4.591, "b": 9.344, "c": 8.684}, "sites": [["Rb", "2a", 0, 0.1714, 0], ["Rb", "2b", 0.5, 0.0768, 0.3179], ["Ba", "2a", 0, 0.4599, 0.3725], ["Cd", "2b", 0.5, 0.3173, 0.6543], ["P", "2a", 0, 0.1794, 0.6155], ["P", "2b", 0.5, 0.4052, 0.1035]], "relaxed_in": "r²SCAN+rVV10", "starting_structure": "a calculated one from the Alexandria database"}, "values": {"electron_mass_mₑ": 0.2, "electron_masses_by_direction_mₑ": {"along a": 0.14, "along c": 0.24, "along b": 0.26}, "electron_density_of_states_mass_mₑ": 0.19, "effective_density_of_conduction_states_at_300_K_per_cm3": 2.1e+18, "conduction_bottom_at": "Γ", "distance_to_the_next_conduction_band_eV": 1.18, "hole_mass_mₑ": 0.68, "hole_masses_by_direction_mₑ": {"along a": 0.32, "along c": 0.85, "along b": 7.9}, "hole_density_of_states_mass_mₑ": 1.1, "effective_density_of_valence_states_at_300_K_per_cm3": 2.7e+19, "valence_top_at": "zone-boundary point k = (0, 0.5, 0)", "distance_to_the_next_valence_band_eV": 0.16}, "ground_state": {"method": "r²SCAN+rVV10", "program": "dft", "energy_above_hull_meV_per_atom": 16, "magnetic_order": "none"}, "notes_on_the_results": {"notes": ["The gap of these bands, 0.41 eV, is well under HSE06's with spin–orbit coupling, 0.75, so a light band's mass is probably too light.", "The remaining notes are on the crystal's structure and ground state.", "In r²SCAN+rVV10, a gap as narrow as this crystal's is often half the real one, or less."], "on_the_method": {"known_error": "These bands' gap is far from HSE06's, which our tests don't cover, and a light band's mass can then be off by a factor of two or more."}}, "run_times": {"this_property": ["r²SCAN+rVV10 single point with band energies, 6 runs (12 atoms, 72 k-points): from 11 s (bands at 39 k-points) to 32 s (bands at 320 k-points) on 16 vCPUs (Intel Xeon), summing to 1.9 min.", "BoltzTraP2, band interpolation and Boltzmann transport (12 atoms, 3 bands, 374 irreducible k-points): 8 s on 4 vCPUs (AMD EPYC).", "Together these used 31 vCPU-minutes."]}}